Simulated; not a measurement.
{"formula": "K2MnTe2", "space_group": "Ibam", "property": "magnetic ground state among collinear orders", "method": {"name": "r²SCAN+rVV10", "program": "dft", "known_error": "On insulators without a U in our tests, it told rightly whether a magnet has a net moment or is an antiferromagnet in 124 of 135, missed measured ordered moments by 0.4 μB on average, and gave an order to 9 of 22 that really have none. Its competing phases and elements may have used one too. Put on one zero, their energies agreed within 0.13 meV per atom in nine of ten, but about one magnetic run in fifty ended in another state."}, "notes": ["The moments are spins alone, and a site's is that within a sphere whose radius is about 0.4 of its atom's shortest bond.", "The values with spin–orbit coupling rest on a further run, with no atom moved and the spins started along c. All the others leave it out.", "Without a U, the gap in r²SCAN+rVV10 of a compound with moments on an open d shell can be several times too narrow.", "With spin–orbit coupling a gap in r²SCAN+rVV10 is usually too narrow, so it needn't be nearer the real one than the gap without."], "caution": "Some of these results are doubtful; see the notes after them.", "structure": {"cell": {"a": 7.399, "b": 14.101, "c": 6.797}, "sites": [["K", "8j", 0.1757, 0.357, 0], ["Mn", "4a", 0, 0, 0.25], ["Te", "8j", 0.201, 0.1089, 0]], "relaxed_in": "r²SCAN+rVV10", "starting_structure": "a measured one from the Crystallography Open Database"}, "values": {"magnetic_order": "antiferromagnetic", "kind_of_order_is_decided_in_this_method": true, "net_moment_μB_per_formula_unit": 0.0, "site_moments_μB": {"Mn": [4.28, -4.28]}, "with_spin_orbit": {"sizes_of_spin_moments_μB": {"Mn": 4.28}}, "without_it_on_the_same_k_points": {"sizes_of_spin_moments_μB": {"Mn": 4.28}}, "list_of_orders": [{"order": "the ground state's order (spins opposed in all of the Mn–Mn pairs at 3.46 Å, none at 7.37 Å and all at 7.96 Å)", "energy_meV_per_magnetic_atom": -125}, {"order": "spins opposed in all of the Mn–Mn pairs at 3.46 Å, none at 7.37 Å and none at 7.96 Å", "energy_meV_per_magnetic_atom": -125}, {"order": "spins opposed in all of the Mn–Mn pairs at 3.46 Å, all at 7.37 Å and half at 7.96 Å", "energy_meV_per_magnetic_atom": -124}, {"order": "spins opposed in half of the Mn–Mn pairs at 3.46 Å, all at 7.37 Å and half at 7.96 Å", "energy_meV_per_magnetic_atom": -64}, {"order": "parallel spins", "energy_meV_per_magnetic_atom": 0}]}, "ground_state": {"method": "r²SCAN+rVV10", "program": "dft", "energy_above_hull_meV_per_atom": 0}, "notes_on_the_results": {"notes": ["By their coarse meshes of k-points, the list's energies can be several meV off.", "Spins are opposed in all of the Mn–Mn pairs at 3.40 Å. The spins form alternating (011) layers, 3.1 Å apart.", "This is the lowest state found from eight collinear starts. The list's distances and energies, per Mn, are from rougher runs with fewer k-points, on the structure relaxed from parallel spins. With the two compared states relaxed and with the full k-points, this state lies 132 meV per Mn below parallel spins. The list leaves out further states, from −64 up."]}}